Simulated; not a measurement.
{"formula": "Ti3TlN", "space_group": "Pm-3m", "property": "Bader charges", "method": {"name": "r²SCAN, with Bader's analysis of the density", "program": "our DFT code", "known_error": "In our tests on over 100 crystals, our DFT code's and VASP's mean charges of an element differed by 0.01 e in the median, and by about 0.3 e at most, in perchlorates, where our DFT code's match a calculation with all the electrons."}, "notes": ["A Bader charge is not an oxidation state: in a salt it's usually smaller, and in an alloy it also counts how the atoms share the space.", "Our own script averages the atoms' charges, and gives any maximum of the density on a bond between two like atoms of a non-metal or metalloid to those atoms.", "Electrons between the atoms, as in an electride, count as an atom's unless the density has a maximum there.", "The values leave out spin–orbit coupling.", "The remaining notes are on the crystal's structure and ground state.", "A real form can lie above another if it is made at high pressure or temperature. DFT can also misrank two forms, as r²SCAN puts rutile above anatase, and hcp Co above bcc."], "caution": "The crystal's structure or ground state is in some doubt; see the notes after the results.", "values": {"mean_charges_e": {"Ti": 1.25, "Tl": -1.72, "N": -2.02}, "mean_basin_volumes_Å3": {"Ti": 11.3, "Tl": 28.5, "N": 12.1}}, "structure": {"cell": {"a": 4.207}, "sites": [["Ti", "3c", 0, 0.5, 0.5], ["Tl", "1a", 0, 0, 0], ["N", "1b", 0.5, 0.5, 0.5]], "relaxed_in": "r²SCAN", "starting_structure": "a calculated one from the Materials Project"}, "ground_state": {"method": "r²SCAN", "program": "our DFT code", "energy_above_hull_meV_per_atom": 37, "magnetic_order": "antiferromagnetic"}, "notes_on_the_results": {"notes": ["The remaining notes are on the crystal's structure and ground state.", "The crystal lies 37 meV per atom above another structure of this formula, one from OQMD in space group Cmcm.", "DFT often gives a metal weak moments that the real one lacks, so this one's may not be real.", "In its magnetic order, a distortion strains the crystal by up to 2.5% and shifts atoms by up to 0.03 Å, which is averaged out in the structure that is given."]}, "run_times": {"this_property": ["Our DFT code, r²SCAN single point with Bader charges (10 atoms, 864 k-points, spin-polarised): 78 s on 16 vCPUs (AMD EPYC)."]}}